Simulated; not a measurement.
{"formula": "K2CdI2Br2", "space_group": "Ama2", "property": "effective masses", "method": {"name": "r²SCAN+rVV10 without spin–orbit coupling or phonons, as the bare bands' conductivity masses, averaged over each edge's carriers at 300 K", "program": "The DFT code and BoltzTraP2 26.3.1", "known_error": "We have no test on bands as narrow as its holes', whose masses depend strongly on the functional, and whose real carriers often hop as small polarons, while in our tests the electrons' masses of 12 semiconductors were 8% off HSE06's."}, "notes": ["A carrier's mass is the harmonic mean over directions.", "The distance to the next band is the least at one k-point, among the states within 0.1 eV of the edge.", "Spin–orbit coupling on its heavy atoms can change the masses markedly.", "Coordinates of k are in the reciprocal axes of the conventional cell.", "The remaining notes are on the crystal's structure and ground state.", "The gap of a halide in r²SCAN+rVV10 is typically 25 to 35% too narrow, by our tests.", "With spin–orbit coupling a gap in r²SCAN+rVV10 is usually too narrow, so it needn't be nearer the real one than the gap without."], "structure": {"cell": {"a": 11.311, "b": 11.184, "c": 8.238}, "sites": [["K", "4a", 0, 0, 0], ["K", "4b", 0.25, 0.1907, 0.4626], ["Cd", "4b", 0.25, 0.2804, 0.9608], ["I", "8c", 0.0483, 0.291, 0.1547], ["Br", "4b", 0.25, 0.0701, 0.8164], ["Br", "4b", 0.25, 0.4427, 0.7319]], "relaxed_in": "r²SCAN+rVV10", "starting_structure": "a calculated one, made by putting other elements into a structure from the Materials Project or the Crystallography Open Database and relaxing it with the learned potential PET-OMat"}, "values": {"electron_mass_mₑ": 0.47, "electron_masses_by_direction_mₑ": {"along a": 0.43, "along c": 0.46, "along b": 0.55}, "electron_density_of_states_mass_mₑ": 0.46, "effective_density_of_conduction_states_at_300_K_per_cm3": 7.7e+18, "conduction_bottom_at": "Γ", "distance_to_the_next_conduction_band_eV": 0.78, "hole_mass_mₑ": 5.7, "hole_masses_by_direction_mₑ": {"along c": 3.4, "along a": 7.8, "along b": 10}, "hole_density_of_states_mass_mₑ": 9.4, "effective_density_of_valence_states_at_300_K_per_cm3": 7.2e+20, "valence_top_at": "near k = (0.17, 0, 0)", "distance_to_the_next_valence_band_eV": 0.0}, "ground_state": {"method": "r²SCAN+rVV10", "program": "dft", "energy_above_hull_meV_per_atom": 11, "magnetic_order": "none"}, "run_times": {"this_property": ["r²SCAN+rVV10 single point with band energies, 6 runs (14 atoms, 18 k-points): from 12 s (bands at 26 k-points) to 1.8 min (bands at 320 k-points) on 16 vCPUs, summing to 4.8 min.", "r²SCAN+rVV10 single point with band energies (14 atoms, 18 k-points, bands at 1 k-point): 24 s on 4 vCPUs (Intel Xeon).", "BoltzTraP2, band interpolation and Boltzmann transport (14 atoms, 9 bands, 427 irreducible k-points): 7 s on 4 vCPUs (AMD EPYC).", "Together these used 79 vCPU-minutes."]}}